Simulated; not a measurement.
{"formula": "LaRh5SbP2", "space_group": "P4/mmm", "property": "plasma frequency and Fermi velocity", "method": {"name": "r²SCAN", "program": "The DFT code and BoltzTraP2 26.3.1", "known_error": "In our tests on 28 metals, its plasma frequencies missed the measured ones by 13% in the median and were mostly too high, most of all in the magnets Fe and FeSn, at 1.7 and 2.6 times the measured."}, "notes": ["BoltzTraP2 interpolated the bands from 135 irreducible k-points. The sums over the Fermi surface are at 300 K, without spin–orbit coupling. The plasma frequency is Drude's, unscreened. All electrons are taken to have one mean free path λ, which isn't calculated. Correlations that make electrons heavier are left out."], "values": {"plasma_frequency_eV": 3.93, "rms_fermi_velocity_1e5_m_per_s": 5.97, "resistivity_times_mean_free_path_1e-16_ohm_m2": 19.7, "lowest_plasma_frequency_eV": 3.12, "highest_plasma_frequency_eV": 5.17, "resistivity_times_mean_free_path_along_best_axis_1e-16_ohm_m2": 11.9, "resistivity_times_mean_free_path_along_worst_axis_1e-16_ohm_m2": 29.2}, "structure": {"cell": {"a": 4.035, "c": 10.143}, "sites": [["La", "1a", 0, 0, 0], ["Rh", "1c", 0.5, 0.5, 0], ["Rh", "4i", 0, 0.5, 0.3292], ["Sb", "1b", 0, 0, 0.5], ["P", "2h", 0.5, 0.5, 0.224]], "relaxed_in": "r²SCAN", "starting_structure": "a calculated one from the Alexandria database"}, "ground_state": {"method": "r²SCAN", "program": "dft", "energy_above_hull_meV_per_atom": 78, "magnetic_order": "none"}, "notes_on_the_results": {"notes": ["The plasma frequency is 3.12 eV in the ab plane and 5.17 along c, with a root mean square of 3.93. On their own k-mesh, these sums have 0.30 states per eV and atom at the Fermi level.", "The resistivity times λ is 29.2 × 10⁻¹⁶ Ω m² in the ab plane and 11.9 along c, with a harmonic mean of 19.7."]}, "run_times": {"this_property": ["r²SCAN single point with band energies (9 atoms, 256 k-points, bands at 56 k-points): 17 s on 4 vCPUs (AMD EPYC).", "r²SCAN single point with band energies, 2 runs (9 atoms, 256 k-points): 9 s (bands at 135 k-points) and 12 s (bands at 320 k-points) on 16 vCPUs (AMD EPYC).", "BoltzTraP2, band interpolation and Boltzmann transport, 2 runs (9 atoms, 7 bands): 5 s (56 irreducible k-points) and 5 s (135 irreducible k-points) on 4 vCPUs (AMD EPYC).", "Together these used 7.4 vCPU-minutes."]}}